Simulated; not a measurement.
{"material": "amorphous Zr₃₉Al₃₇Hf₂₄ oxide", "family": "amorphous high-κ oxides", "design": {"base": "Hf", "second": "Al", "second_percent": 37, "third": "Zr", "third_percent": 39, "fourth": null, "fourth_percent": 0, "nitrogen": 0}, "nominal_atomic_percent": {"Al": 13.14, "Hf": 8.53, "O": 64.48, "Zr": 13.85}, "method": "One cell of this glass, which learned potentials quenched from the melt and DFT then relaxed. One cell's values scatter about the glass's. Springs kept the hot anions from pairing. So fast a quench leaves more disorder than a real glass has, and the composition may really crystallise or unmix. VASP then calculated the cells in r²SCAN+rVV10 at one k-point, without spin. A cell counts as relaxed if no force is over 0.15 eV/Å. A learned potential proposes how the ions follow a strain or a field, and directions in which it slides are pinned. That can leave one cell's modulus a fifth too high. The moduli are Voigt's averages, an upper bound. Neighbours are counted within 1.32 times the cation's usual distance to its three nearest anions, and their means are over the cations. The mean bond length averages each kind of bond's median. The formation energy is from the elements' crystals and molecules, whose runs had their own cutoff and k-meshes, with no correction. The electrons' responses are plain r²SCAN's. The spectrum is of independent electrons on a finer mesh, with the empty bands raised by HSE06's shift. Tauc's line is fitted where α is 30,000 to 200,000 per cm, and no gap is given where it ends well below the cells' lowest transitions. The index is at 633 nm, from ε∞ in a finite field, with that spectrum's dispersion.", "check_against_measurements": {"summary": "Against measurements on dense films and bulk glasses of oxides and oxynitrides, this method's mean error, and its root-mean-square error in a change, were: density 1% low and 5% (45 cases); Young's modulus 18% low and 21% (29 cases); index 1% high and 3% (34 cases); dielectric constant κ 3% low and 37% (76 cases); Tauc gap 13% low and 23% (31 cases, and 1 with no value). Over amorphous materials of all sorts, they were 1% high and 2% for 50 bond lengths, and 1% high and 13% for 53 coordination numbers. No formation energy or thermal conductivity was compared.", "properties": {"density": {"bar": "met", "least_change_taken_as_resolved": "12%"}, "Young's modulus": {"bar": "missed, with an error in a change of 21% (23% among films), against a bar of 11% and 64% for predicting no change", "least_change_taken_as_resolved": "26%"}, "refractive index": {"bar": "missed, with an error in a change of 4.1% among films, against a bar of 3.5% and 19% for predicting no change", "least_change_taken_as_resolved": "7%"}, "dielectric constant κ": {"bar": "missed, with an error in a change of 37% (45% among films), against a bar of 15% and 90% for predicting no change", "least_change_taken_as_resolved": "57%"}, "Tauc gap": {"bar": "missed, with an error in a change of 23%, against a bar of 9% and 39% for predicting no change", "least_change_taken_as_resolved": "26%"}, "mean bond length": {"bar": "missed, with an error in a change of 2.7% among films, against a bar of 2% and 22% for predicting no change", "least_change_taken_as_resolved": "4%"}, "mean coordination number": {"bar": "missed, with an error in a change of 13% (15% among films), against a bar of 10% and 69% for predicting no change", "least_change_taken_as_resolved": "17%"}}}, "known_limit": "In the comparison with measurements, five of nine films with much La or Zr had a calculated κ of 1.6 to 1.8 times the measured one, though two of LaLuO₃ had a third too little. So a rise in κ that comes from adding either may not be real.", "atoms_in_the_cell": {"Al": 14, "Hf": 9, "O": 67, "Zr": 14}, "density_g_per_cm3": 5.868, "mean_coordination": 5.757, "mean_bond_length_angstrom": 2.026, "formation_energy_ev_per_atom": -3.479, "static_dielectric_constant": 17.176, "refractive_index": 2.016, "tauc_gap_ev": 5.194, "electronic_dielectric_constant": 3.949, "hse06_gap_between_levels_at_gamma_ev": 4.871, "failures": ["It gave no elastic constants. They came out unstable, which this method's noise can cause."], "structure_from_the_learned_potential": {"cubic_cell_side_angstrom": 10.703, "positions_angstrom": {"Al": [[3.632, 3.672, 9.793], [0.885, 4.653, 10.158], [3.021, 6.807, 9.024], [6.458, 0.368, 5.528], [0.392, 2.793, 1.493], [1.168, 0.112, 1.429], [4.165, 8.831, 0.225], [6.835, 2.327, 2.717], [3.567, 9.69, 5.285], [4.079, 1.506, 7.877], [9.898, 2.41, 8.886], [3.233, 9.488, 8.231], [1.629, 2.168, 4.225], [8.918, 7.69, 3.524]], "Hf": [[8.592, 0.869, 0.552], [7.621, 8.565, 0.581], [1.016, 0.551, 6.453], [1.398, 8.016, 2.97], [8.346, 10.49, 7.909], [10.564, 5.083, 4.29], [3.353, 6.824, 5.516], [4.758, 3.176, 5.3], [9.364, 10.6, 3.623]], "O": [[10.061, 5.366, 10.579], [9.079, 9.702, 9.965], [5.398, 7.016, 5.886], [4.883, 1.464, 6.326], [3.826, 4.689, 6.396], [4.843, 5.215, 1.598], [1.691, 2.585, 6.038], [5.693, 8.161, 0.736], [9.081, 8.829, 7.119], [4.34, 9.891, 9.527], [8.186, 1.239, 2.575], [3.177, 2.928, 8.292], [9.944, 3.716, 2.4], [3.578, 7.186, 0.021], [8.292, 1.446, 9.245], [2.529, 0.378, 4.826], [7.565, 4.764, 10.3], [7.227, 6.447, 1.586], [3.844, 2.519, 0.36], [0.959, 9.29, 6.456], [10.159, 0.169, 1.705], [5.359, 1.475, 2.3], [2.73, 0.369, 7.674], [6.204, 3.576, 7.339], [2.108, 8.361, 8.974], [5.027, 10.352, 4.493], [6.632, 9.76, 7.003], [6.955, 2.297, 0.544], [9.192, 3.849, 4.927], [0.532, 3.611, 8.759], [3.188, 8.333, 4.182], [2.089, 9.841, 2.509], [10.102, 2.316, 0.049], [0.199, 5.178, 6.391], [9.659, 6.244, 2.804], [0.51, 8.12, 1.043], [10.411, 7.085, 8.581], [5.447, 1.592, 9.005], [0.029, 1.057, 4.651], [8.682, 3.679, 8.142], [6.903, 10.428, 0.337], [4.076, 5.481, 3.995], [7.63, 7.206, 9.772], [2.457, 5.126, 9.438], [10.28, 0.979, 7.803], [5.191, 4.459, 9.522], [4.796, 6.783, 8.636], [7.154, 4.079, 2.646], [9.28, 7.08, 5.276], [1.526, 1.667, 2.332], [2.043, 6.236, 2.26], [1.279, 10.524, 10.434], [2.274, 6.466, 7.249], [10.404, 8.824, 3.777], [6.534, 2.105, 4.559], [8.427, 8.927, 2.31], [1.431, 3.941, 3.783], [7.823, 1.247, 6.549], [6.302, 4.562, 5.111], [3.678, 8.734, 6.704], [7.187, 7.288, 4.048], [7.549, 6.242, 7.258], [7.828, 9.962, 4.783], [1.263, 6.773, 4.755], [4.118, 10.24, 1.3], [3.532, 2.583, 3.817], [1.587, 3.912, 0.854]], "Zr": [[5.166, 0.963, 0.242], [6.902, 3.085, 9.283], [8.69, 4.953, 1.436], [7.398, 8.04, 5.998], [8.818, 5.863, 8.885], [5.659, 6.197, 0.013], [0.13, 7.469, 6.555], [5.612, 5.559, 7.291], [7.81, 3.207, 6.038], [2.973, 4.618, 2.394], [6.086, 5.721, 3.351], [1.807, 4.267, 7.23], [3.801, 0.505, 3.063], [0.355, 8.836, 10.009]]}}, "structure_relaxed_by_dft": {"cubic_cell_side_angstrom": 10.704, "positions_angstrom": {"Al": [[3.629, 3.665, 9.791], [0.885, 4.651, 10.16], [3.019, 6.801, 9.025], [6.452, 0.369, 5.534], [0.395, 2.798, 1.499], [1.171, 0.108, 1.419], [4.159, 8.824, 0.22], [6.831, 2.336, 2.7], [3.57, 9.693, 5.285], [4.084, 1.494, 7.885], [9.896, 2.405, 8.884], [3.225, 9.487, 8.228], [1.635, 2.162, 4.225], [8.915, 7.702, 3.529]], "Hf": [[8.598, 0.874, 0.559], [7.628, 8.568, 0.58], [1.022, 0.564, 6.453], [1.397, 8.023, 2.978], [8.343, 10.495, 7.918], [10.576, 5.094, 4.285], [3.344, 6.826, 5.521], [4.763, 3.167, 5.312], [9.358, 10.601, 3.615]], "O": [[10.06, 5.361, 10.587], [9.077, 9.709, 9.977], [5.395, 7.01, 5.882], [4.882, 1.447, 6.331], [3.818, 4.699, 6.383], [4.842, 5.215, 1.589], [1.699, 2.584, 6.041], [5.699, 8.156, 0.687], [9.082, 8.828, 7.143], [4.327, 9.899, 9.529], [8.183, 1.242, 2.583], [3.186, 2.922, 8.285], [9.941, 3.724, 2.397], [3.564, 7.18, 0.024], [8.288, 1.446, 9.249], [2.533, 0.383, 4.828], [7.555, 4.774, 10.295], [7.23, 6.464, 1.581], [3.855, 2.521, 0.364], [0.958, 9.303, 6.45], [10.166, 0.178, 1.708], [5.362, 1.466, 2.299], [2.73, 0.367, 7.666], [6.194, 3.557, 7.329], [2.109, 8.354, 8.967], [5.034, 10.352, 4.498], [6.631, 9.762, 7.003], [6.97, 2.308, 0.561], [9.208, 3.856, 4.933], [0.523, 3.616, 8.756], [3.187, 8.338, 4.18], [2.088, 9.843, 2.503], [10.106, 2.318, 0.048], [0.203, 5.181, 6.382], [9.649, 6.25, 2.813], [0.498, 8.134, 1.048], [10.422, 7.074, 8.587], [5.452, 1.584, 9.009], [0.037, 1.053, 4.644], [8.676, 3.668, 8.141], [6.906, 10.432, 0.342], [4.078, 5.488, 3.991], [7.662, 7.212, 9.773], [2.457, 5.116, 9.431], [10.277, 0.973, 7.805], [5.187, 4.45, 9.509], [4.793, 6.773, 8.636], [7.146, 4.091, 2.647], [9.275, 7.093, 5.277], [1.531, 1.664, 2.328], [2.024, 6.229, 2.284], [1.287, 10.52, 10.423], [2.271, 6.467, 7.256], [10.401, 8.825, 3.779], [6.528, 2.111, 4.56], [8.423, 8.948, 2.321], [1.43, 3.93, 3.784], [7.826, 1.243, 6.542], [6.302, 4.566, 5.116], [3.667, 8.733, 6.703], [7.186, 7.299, 4.047], [7.543, 6.229, 7.272], [7.83, 9.949, 4.79], [1.263, 6.779, 4.758], [4.132, 10.216, 1.307], [3.538, 2.583, 3.823], [1.594, 3.91, 0.852]], "Zr": [[5.171, 0.946, 0.245], [6.894, 3.082, 9.291], [8.688, 4.963, 1.439], [7.392, 8.045, 5.998], [8.826, 5.853, 8.881], [5.667, 6.19, 0.007], [0.126, 7.489, 6.562], [5.613, 5.548, 7.286], [7.815, 3.21, 6.031], [2.976, 4.614, 2.4], [6.08, 5.733, 3.358], [1.807, 4.273, 7.232], [3.801, 0.499, 3.059], [0.35, 8.833, 10.001]]}}, "run_times": ["melt and quench on the learned potential PET-MAD-S 1.6 (with VASP's single points, to correct its pressure), 6 runs (96 to 104 atoms): 6,484 to 11,280 s each on 4 vCPUs (AMD EPYC).", "r²SCAN+rVV10 relaxation in VASP, 6 runs (96 to 104 atoms): 236 to 465 s each on 16 vCPUs (AMD EPYC, Intel Xeon).", "r²SCAN response to a field in VASP, 4 runs (96 to 104 atoms): 1,014 to 2,715 s each on 16 vCPUs (AMD EPYC, Intel Xeon).", "r²SCAN+rVV10 force constants in VASP, 4 runs (96 to 104 atoms): 458 to 872 s each on 16 vCPUs (AMD EPYC, Intel Xeon).", "r²SCAN+rVV10 elastic constants in VASP, 5 runs (96 to 104 atoms): 673 to 1,667 s each on 16 vCPUs (AMD EPYC, Intel Xeon).", "HSE06 levels in VASP, 4 runs (96 to 104 atoms): 158 to 248 s each on 16 vCPUs (AMD EPYC, Intel Xeon).", "r²SCAN optical spectrum in VASP, 4 runs (96 to 104 atoms): 539 to 900 s each on 16 vCPUs (AMD EPYC, Intel Xeon).", "r²SCAN+rVV10 elastic constants in VASP, with no result: 753 s on 16 vCPUs (Intel Xeon)."]}